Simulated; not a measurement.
{"formula": "La2UO6", "space_group": "Immm", "property": "Bader charges", "method": {"name": "r²SCAN, with Bader's analysis of the density", "program": "our DFT code", "known_error": "In our tests on over 100 crystals, our DFT code's and VASP's mean charges of an element differed by 0.01 e in the median, and by about 0.3 e at most, in perchlorates, where our DFT code's match a calculation with all the electrons."}, "notes": ["A Bader charge is not an oxidation state: in a salt it's usually smaller, and in an alloy it also counts how the atoms share the space.", "Our own script averages the atoms' charges, and gives any maximum of the density on a bond between two like atoms of a non-metal or metalloid to those atoms.", "The values leave out spin–orbit coupling.", "The remaining notes are on the crystal's structure and ground state.", "Where empty 5f levels set the gap, that in r²SCAN can be far narrower than a hybrid functional's, and we haven't tested it against measurement.", "With spin–orbit coupling a gap in r²SCAN is usually too narrow, so it needn't be nearer the real one than the gap without."], "structure": {"cell": {"a": 3.962, "b": 5.585, "c": 11.501}, "sites": [["La", "4i", 0, 0, 0.3363], ["U", "2a", 0, 0, 0], ["O", "4h", 0, 0.2793, 0.5], ["O", "8l", 0, 0.2321, 0.1486]], "relaxed_in": "r²SCAN", "starting_structure": "a calculated one from the Materials Project"}, "values": {"mean_charges_e": {"La": 2.17, "U": 2.97, "O": -1.22}, "mean_basin_volumes_Å3": {"La": 17.6, "U": 14.1, "O": 13.0}}, "ground_state": {"method": "r²SCAN", "program": "our DFT code", "energy_above_hull_meV_per_atom": 0, "magnetic_order": "none"}, "run_times": {"this_property": ["Our DFT code, r²SCAN single point with Bader charges (9 atoms, 320 k-points): 9 s on 4 vCPUs (AMD EPYC)."]}}